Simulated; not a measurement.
{"material": "amorphous SiO₂/largely crystalline HfO₂ with an oxide layer of 75% Nb and 25% Ge", "family": "dipole layers between amorphous silica and largely crystalline hafnia", "design": {"dopant": "Ge", "codopant": "Nb", "share": 75}, "added_cations_1e14_per_cm2": {"Ge": 1.81, "Nb": 5.44}, "method": "Learned potentials made this structure. NEP89 quenched the two films, and PET-MAD relaxed them, and then, with every mass set to 25 u, melted the middle of the stack at 5000 K, held it at 3200 K for 4.5 ps, cooled it to 1400 K in 9 ps and then to 100 K, and relaxed it. r²SCAN at 500 eV (PAW, Γ point, dipole correction) then relaxed it for up to 12 steps, towards 0.12 eV/Å. Atoms tagged 0 stayed where the potentials put them, and those tagged 2 moved as one body. The undoped stacks' and crystalline oxides' values were calculated beforehand in the DFT code, with the same PAW files. A threshold shift is the vacuum step of a blank, which is the same stack with a layer of HfO₂, less this stack's.", "check_against_measurements": "This method missed its check: for six elements, differences between mean shifts were 0.32 V off, where 0.25 was allowed and predicting no change gives 0.44. That supports a large change's direction, and not its size. The other quantities are unchecked. No measured shift was compared for Ge. No measured shift was compared for Nb.", "limits": "There is no silicon channel, gate metal or fixed charge, and the layer was put at the interface by hand. The potentials have no explicit long-range electrostatics. PET-MAD's energies favour large dipoles more than r²SCAN's do, so it probably exaggerates differences between layers. The slab's free faces can set its gap. The melt's height is fixed by an assumed volume for each oxide, which the added thickness mostly repeats.", "note": "This is one small glass. Its step scatters from glass to glass by 0.6 to 1.2 V, depending on the layer, so only the mean of many is a prediction. A state's shares are as the DFT code divides it among the atoms, and another division would give other shares.", "zero_of_the_shifts": "The blank only adds HfO₂ to HfO₂, which should shift nothing, yet its vacuum step lies 0.26 ± 0.05 V from that of the stack with no layer, for an unknown cause. So the zero of these shifts is unsure by about that much, and those from the blank were mostly more negative than the measured ones. This layer's mean shift is negative from the blank and positive from the stack with no layer, so the calculation doesn't show which way it moves a threshold.", "threshold_shift_of_all_cells_V": {"mean": -0.16, "standard_error": 0.061, "cells": 126, "mean_from_the_stack_with_no_layer": 0.1}, "r2SCAN": {"vacuum_step_hafnia_less_silica_eV": -1.05, "slab_gap_eV": 3.47, "highest_filled_state_shares": {"O": 0.96, "Si": 0.0, "Hf": 0.04, "Ge": 0.0, "Nb": 0.0}, "lowest_empty_state_shares": {"O": 0.33, "Si": 0.0, "Hf": 0.03, "Ge": 0.01, "Nb": 0.63}, "threshold_shift_V": 0.134, "largest_force_left_eV_per_angstrom": 0.092, "dopants": {"Ge": {"effective_coordination_number": 3.98, "oxygen_bond_angstrom": 1.762, "share_of_its_oxygens_on_Si": 0.25, "share_of_its_oxygens_on_Hf": 0.62}, "Nb": {"effective_coordination_number": 4.82, "oxygen_bond_angstrom": 1.921, "share_of_its_oxygens_on_Si": 0.12, "share_of_its_oxygens_on_Hf": 0.68}}, "Si_O_Si_bridges": 44, "oxygens_on_one_Si": 8, "O_O_bonds": 0}, "structure_from_the_learned_potentials": {"cell_angstrom": [10.5, 10.5, 30.0], "elements": "O O O O O O O O O O Si O O Si O Si O Si Si Si O O Si O Si Si O O O O O O O O O Si Si Si Si O O O O Si Si Si Si O O O O O O Si O Si Si Si O Si Si O O O Si O O O O O O O O O Hf O O Hf O O O O Hf Hf O Hf Hf O O O O O O O Hf Hf Hf O O O Hf O O O O Hf O O O O O Hf Hf O O O O Hf O O O Hf Hf O O Hf Hf O O O Hf O Hf O O Hf Hf O Hf O Hf O O O O O Ge O O Ge O O O O O O O O O O O O O Nb O O Nb Nb Nb Nb Nb", "tags": "111111010110011001101100110001111110100000001100101011010100010101000000212212122222111121121111122112211112221212222211212122112222211111212211111111111111111111111111111", "positions_angstrom": [[1.959, 4.56, 11.909], [4.606, 4.366, 12.177], [10.006, 10.081, 11.083], [1.65, 0.425, 9.832], [9.971, 4.552, 11.124], [0.076, 3.374, 13.531], [4.453, 9.65, 6.96], [10.428, 0.475, 13.525], [8.537, 1.467, 6.511], [8.644, 6.78, 11.218], [3.374, 4.26, 11.154], [7.376, 3.233, 5.198], [0.946, 4.693, 7.2], [5.428, 3.449, 13.235], [5.876, 0.216, 10.886], [6.876, 3.673, 9.122], [5.668, 2.308, 6.723], [6.447, 0.778, 12.338], [1.896, 1.958, 10.301], [7.638, 4.477, 6.239], [7.535, 4.681, 10.179], [6.99, 2.112, 9.545], [7.037, 1.801, 5.984], [3.736, 7.984, 9.019], [10.436, 1.925, 14.318], [0.11, 10.329, 9.646], [4.227, 7.091, 6.612], [0.634, 2.072, 6.792], [2.06, 8.692, 7.093], [9.07, 8.685, 13.054], [4.559, 2.737, 14.378], [3.579, 5.394, 9.982], [8.035, 0.542, 12.401], [0.791, 2.245, 11.448], [6.43, 6.565, 16.648], [10.15, 5.696, 7.224], [8.313, 7.274, 12.755], [1.544, 3.213, 7.529], [5.978, 0.838, 9.37], [6.539, 0.26, 5.606], [0.088, 8.867, 8.926], [5.784, 6.479, 8.589], [7.687, 3.846, 7.737], [4.573, 2.698, 7.849], [5.116, 7.36, 12.847], [4.539, 6.715, 9.711], [0.469, 8.68, 7.344], [9.09, 5.178, 6.099], [4.959, 7.104, 11.236], [5.279, 3.87, 8.764], [5.85, 0.152, 13.705], [10.352, 9.984, 6.568], [3.299, 2.643, 10.791], [9.373, 10.185, 12.544], [9.738, 0.863, 8.698], [0.552, 3.755, 12.007], [5.798, 6.813, 6.982], [8.958, 5.486, 10.263], [4.536, 1.378, 8.805], [9.944, 0.983, 7.098], [3.575, 8.362, 7.43], [6.721, 7.494, 13.036], [6.461, 5.6, 6.152], [4.726, 9.094, 16.085], [6.073, 9.755, 6.823], [6.248, 2.381, 12.364], [9.519, 5.755, 8.717], [6.605, 8.215, 6.671], [3.15, 3.108, 7.189], [6.627, 10.364, 8.239], [1.504, 2.949, 9.117], [10.481, 7.232, 6.827], [4.632, 1.462, 22.984], [4.921, 2.351, 20.048], [1.13, 8.183, 24.374], [1.127, 9.437, 22.791], [8.029, 8.283, 18.478], [6.378, 5.598, 23.273], [2.854, 5.452, 21.237], [1.132, 6.711, 22.986], [6.378, 4.224, 24.744], [8.126, 9.439, 22.791], [9.879, 5.6, 23.274], [4.631, 2.931, 24.375], [1.398, 8.624, 17.678], [1.11, 4.493, 20.707], [8.102, 4.477, 20.557], [7.639, 5.635, 19.005], [8.129, 6.714, 22.984], [9.433, 4.295, 15.981], [9.735, 2.271, 17.873], [1.133, 4.186, 22.794], [5.237, 7.773, 18.808], [4.725, 10.293, 19.045], [1.346, 9.598, 20.618], [3.166, 1.513, 19.168], [3.562, 2.209, 16.058], [2.881, 1.784, 24.801], [2.879, 4.225, 24.752], [7.703, 2.684, 19.703], [3.65, 8.704, 17.781], [9.875, 1.785, 24.801], [2.881, 7.035, 24.802], [2.93, 8.534, 19.905], [4.151, 5.026, 18.852], [2.642, 6.755, 14.975], [9.959, 9.967, 16.698], [6.379, 9.475, 24.749], [8.13, 1.467, 22.975], [4.63, 6.714, 22.982], [1.248, 5.358, 18.891], [9.877, 0.349, 23.275], [4.416, 4.212, 20.656], [6.378, 7.032, 24.801], [9.879, 7.035, 24.8], [4.636, 9.438, 22.789], [4.627, 4.186, 22.793], [2.879, 0.349, 23.274], [1.115, 1.738, 15.411], [9.843, 0.148, 21.201], [1.128, 1.462, 22.991], [4.946, 9.041, 20.658], [4.631, 8.183, 24.374], [10.058, 3.045, 20.617], [2.88, 9.476, 24.743], [8.129, 2.933, 24.37], [6.318, 1.259, 19.011], [6.424, 0.064, 20.987], [8.13, 4.191, 22.788], [6.384, 1.782, 24.798], [8.129, 8.183, 24.375], [9.878, 4.226, 24.745], [6.382, 0.346, 23.273], [6.649, 8.02, 20.875], [2.516, 3.066, 20.321], [1.419, 10.226, 15.992], [8.19, 9.234, 20.593], [2.721, 0.264, 17.396], [1.129, 2.935, 24.378], [2.453, 3.047, 17.631], [2.88, 5.597, 23.278], [9.874, 9.476, 24.746], [3.294, 6.85, 16.981], [4.088, 4.444, 16.158], [6.262, 5.018, 21.167], [4.745, 1.857, 17.571], [4.514, 9.842, 14.514], [1.515, 5.369, 16.089], [10.172, 8.57, 19.792], [6.789, 7.012, 18.364], [8.268, 0.251, 19.229], [7.238, 1.33, 17.173], [4.222, 8.687, 13.203], [4.485, 6.376, 14.048], [8.826, 6.228, 13.889], [2.933, 0.31, 21.104], [9.803, 7.07, 16.546], [6.428, 4.511, 14.007], [2.007, 8.597, 15.086], [1.015, 6.275, 13.914], [9.828, 5.497, 21.155], [3.226, 0.491, 14.847], [1.014, 0.75, 19.382], [8.381, 2.629, 16.593], [6.836, 3.866, 16.643], [8.931, 1.906, 14.967], [10.168, 5.774, 15.19], [10.016, 8.482, 17.781], [5.801, 5.062, 15.718], [9.713, 1.516, 19.627], [2.635, 5.004, 17.727]]}, "structure_after_r2SCAN": {"cell_angstrom": [10.5, 10.5, 30.0], "elements": "O O O O O O O O O O Si O O Si O Si O Si Si Si O O Si O Si Si O O O O O O O O O Si Si Si Si O O O O Si Si Si Si O O O O O O Si O Si Si Si O Si Si O O O Si O O O O O O O O O Hf O O Hf O O O O Hf Hf O Hf Hf O O O O O O O Hf Hf Hf O O O Hf O O O O Hf O O O O O Hf Hf O O O O Hf O O O Hf Hf O O Hf Hf O O O Hf O Hf O O Hf Hf O Hf O Hf O O O O O Ge O O Ge O O O O O O O O O O O O O Nb O O Nb Nb Nb Nb Nb", "tags": "111111010110011001101100110001111110100000001100101011010100010101000000212212122222111121121111122112211112221212222211212122112222211111212211111111111111111111111111111", "positions_angstrom": [[1.997, 4.613, 11.831], [4.668, 4.442, 11.979], [10.06, 10.136, 11.087], [1.665, 0.435, 9.82], [9.987, 4.653, 11.054], [0.058, 3.58, 13.423], [4.453, 9.65, 6.96], [10.418, 0.594, 13.526], [8.537, 1.467, 6.511], [8.602, 6.888, 11.105], [3.385, 4.281, 11.048], [7.376, 3.233, 5.198], [0.946, 4.693, 7.2], [5.486, 3.556, 13.057], [5.886, 0.216, 10.871], [6.876, 3.673, 9.122], [5.668, 2.308, 6.723], [6.483, 0.862, 12.268], [1.898, 1.964, 10.302], [7.638, 4.477, 6.239], [7.526, 4.696, 10.172], [6.997, 2.11, 9.525], [7.037, 1.801, 5.984], [3.736, 7.984, 9.019], [10.36, 2.137, 14.187], [0.128, 10.336, 9.634], [4.227, 7.091, 6.612], [0.634, 2.072, 6.792], [2.06, 8.692, 7.093], [9.095, 8.763, 13.017], [4.563, 2.876, 14.168], [3.534, 5.407, 9.864], [8.063, 0.61, 12.337], [0.783, 2.312, 11.425], [6.292, 6.864, 16.31], [10.15, 5.696, 7.224], [8.284, 7.403, 12.635], [1.544, 3.213, 7.529], [5.978, 0.838, 9.37], [6.539, 0.26, 5.606], [0.088, 8.867, 8.926], [5.784, 6.479, 8.589], [7.687, 3.846, 7.737], [4.573, 2.698, 7.849], [5.116, 7.521, 12.71], [4.523, 6.705, 9.661], [0.469, 8.68, 7.344], [9.09, 5.178, 6.099], [4.957, 7.12, 11.154], [5.279, 3.87, 8.764], [5.83, 0.274, 13.612], [10.352, 9.984, 6.568], [3.305, 2.646, 10.769], [9.395, 10.264, 12.525], [9.738, 0.863, 8.698], [0.569, 3.858, 11.908], [5.798, 6.813, 6.982], [8.925, 5.544, 10.233], [4.536, 1.378, 8.805], [9.944, 0.983, 7.098], [3.575, 8.362, 7.43], [6.708, 7.731, 12.883], [6.461, 5.6, 6.152], [4.623, 9.344, 15.856], [6.073, 9.755, 6.823], [6.321, 2.467, 12.229], [9.519, 5.755, 8.717], [6.605, 8.215, 6.671], [3.15, 3.108, 7.189], [6.627, 10.364, 8.239], [1.504, 2.949, 9.117], [10.481, 7.232, 6.827], [4.503, 1.884, 22.609], [4.787, 2.704, 19.714], [1.0, 8.605, 23.999], [0.998, 9.859, 22.416], [7.88, 8.618, 18.112], [6.249, 6.02, 22.898], [2.739, 5.845, 20.855], [1.003, 7.133, 22.611], [6.249, 4.645, 24.369], [7.997, 9.861, 22.416], [9.75, 6.022, 22.899], [4.502, 3.353, 24.0], [1.252, 8.981, 17.419], [0.988, 4.886, 20.334], [7.996, 4.837, 20.185], [7.542, 6.002, 18.652], [8.0, 7.136, 22.609], [9.369, 4.51, 15.793], [9.637, 2.472, 17.494], [1.003, 4.607, 22.419], [5.095, 8.068, 18.502], [4.606, 10.606, 18.721], [1.203, 9.951, 20.253], [3.026, 1.858, 18.852], [3.42, 2.421, 15.767], [2.752, 2.206, 24.426], [2.75, 4.646, 24.377], [7.605, 3.036, 19.297], [3.503, 8.995, 17.496], [9.745, 2.207, 24.426], [2.752, 7.457, 24.427], [2.81, 8.87, 19.631], [4.118, 5.358, 18.485], [2.56, 6.995, 14.657], [9.798, 10.184, 16.327], [6.25, 9.897, 24.374], [8.001, 1.888, 22.6], [4.5, 7.135, 22.607], [1.151, 5.709, 18.51], [9.748, 0.771, 22.9], [4.3, 4.572, 20.305], [6.249, 7.454, 24.426], [9.75, 7.456, 24.425], [4.506, 9.86, 22.414], [4.497, 4.608, 22.418], [2.75, 0.771, 22.899], [1.053, 2.01, 15.261], [9.712, 0.536, 20.84], [0.999, 1.883, 22.616], [4.816, 9.386, 20.338], [4.502, 8.605, 23.998], [9.927, 3.445, 20.22], [2.75, 9.898, 24.368], [8.0, 3.355, 23.995], [6.166, 1.59, 18.674], [6.287, 0.435, 20.644], [8.0, 4.613, 22.413], [6.255, 2.204, 24.423], [7.999, 8.605, 24.0], [9.749, 4.648, 24.37], [6.252, 0.768, 22.898], [6.523, 8.39, 20.559], [2.39, 3.452, 19.98], [1.28, 10.449, 15.702], [8.055, 9.594, 20.259], [2.624, 0.56, 17.065], [1.0, 3.356, 24.003], [2.348, 3.327, 17.34], [2.751, 6.018, 22.903], [9.745, 9.898, 24.371], [3.124, 7.129, 16.678], [3.976, 4.678, 15.844], [6.15, 5.379, 20.792], [4.635, 2.151, 17.255], [4.395, 10.045, 14.287], [1.478, 5.541, 15.729], [10.012, 8.921, 19.483], [6.64, 7.343, 18.005], [8.125, 0.592, 18.892], [7.097, 1.565, 16.826], [4.154, 8.812, 13.022], [4.496, 6.519, 13.876], [8.723, 6.298, 13.719], [2.776, 0.696, 20.737], [9.766, 7.295, 16.279], [6.451, 4.642, 13.812], [1.935, 8.826, 14.839], [0.916, 6.56, 13.629], [9.703, 5.897, 20.781], [3.097, 0.7, 14.506], [0.873, 1.09, 19.025], [8.223, 2.893, 16.309], [6.727, 4.168, 16.453], [8.816, 2.165, 14.686], [10.134, 5.953, 14.974], [9.847, 8.756, 17.467], [5.692, 5.306, 15.443], [9.564, 1.868, 19.283], [2.574, 5.277, 17.414]]}, "run_times": ["melt and quench of 2 cells with the learned potential PET-MAD, 64 runs (171 atoms): 3,231 to 6,951 s each on 4 vCPUs (AMD EPYC).", "r²SCAN relaxation, 127 runs (171 atoms): 97 to 907 s each on 16 vCPUs (AMD EPYC, Intel Xeon).", "HSE06 single point, 4 runs (171 atoms): 388 to 1,281 s each on 16 vCPUs (AMD EPYC, Intel Xeon)."]}